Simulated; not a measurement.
{"step": "iPr-dad* → CH3CH(CH3)NCHCNCH(CH3)CH3* + H*", "abbreviations": {"iPr-dad": "1,4-diisopropyl-1,4-diazabutadiene, C8H16N2"}, "face": "CoSi(100)", "about": "Part of a network of reactions for the thermal atomic layer deposition of CoSi on itself. The slab was cut from the crystal at rev-vdW-DF2's lattice (a = 4.419 Å), and is 7.5 Å thick, with its lowest 50% of atoms held and Co and Si outermost. In rev-vdW-DF2 it had the lowest surface energy, by only 1 to 3%, of 29 endings of 6 low-index faces that aren't polar, each in its smallest cell, at chemical potentials midway between those of the film's equilibria with its two neighbouring solids. In rev-vdW-DF2's tests of this slab with Cl, CO and an adatom, a finer k-mesh than the energies' moved an energy of adsorption by up to 0.008 eV (0.5%), a wider cell (where the site was the same) by 0.005 eV (0.3%), and more held layers by 0.01 eV (0.7%), where the percentages are of those energies' mean size. The clean slab has no moment in rev-vdW-DF2, but r²SCAN+rVV10 has a magnetic state that is 20 meV an atom lower, which isn't used.", "method": "Plane-wave PAW DFT in our DFT code. rev-vdW-DF2 made the structures and vibrations, from starts that learned potentials proposed, and r²SCAN+rVV10, optB88-vdW and RPBE are single points on those structures. optB88-vdW is close kin to rev-vdW-DF2, so their agreement shows little, and RPBE has no dispersion, so it binds large fragments too weakly. A star marks what is adsorbed. Each fragment is alone in its cell on a clean face, where a film that grows is crowded and rough. Energies are electronic, with no zero-point energy unless they say so. The slab is Co64Si64, with its lowest 64 atoms held, in a cell of 1.56 nm² by 25 Å, with a dipole correction. Its k-mesh is 2×2 shifted for structures and 2×2 shifted for energies, which are extrapolated from a Gaussian smearing of 0.2 eV. Each energy had a search for lower electronic states. rev-vdW-DF2's also tested for a magnet, and the other methods have spin only where it found one. Wavenumbers are with the slab held still, so by the reduced mass the stretch of a bond to one of its atoms is too low, by up to about half where that atom is much the lighter. Reactants and products are each at their lowest found, and apart, from runs that aren't among those timed here. Free molecules and solids were relaxed in rev-vdW-DF2 too, in cells and meshes of their own, and each method has one cutoff for them and the slab. Atoms count as bonded within 1.22 times the sum of their covalent radii plus 0.1 Å, and hollows of different stacking aren't told apart.", "search": "The learned potential PET-MAD began 18 scans and 40 guesses with the bonds half made, and refined the lowest, which it also tried at 24 other places. Another learned potential climbed from 32 copies of the lowest tops. DFT tried 2 of the lowest paths, and a lower one may exist. Moves between sites and conformers are taken to be faster than the step. One calculator jumped between all these structures, which is the likely cause of any warning on its trajectory's energy.", "known_errors": ["Against 15 barriers of small molecules on Ru, Rh, Ir and NiAl, derived from measurements (three are those of functionals that match molecular beams, one of them RPBE), the mean absolute error was 0.41 eV (46% of the mean size) in rev-vdW-DF2, 0.50 (55%) in r²SCAN+rVV10, 0.35 (39%) in optB88-vdW and 0.16 (18%) in RPBE. On average rev-vdW-DF2 put the 7 from the gas 0.56 eV (77%) too low, the 5 splittings on the surface 0.29 eV (31%) too low and the 3 recombinations 0.28 eV (22%) too high. In rev-vdW-DF2, 29 differences between them of over 0.2 eV (0.87 on average) were 58% off, and 86% had the right sign. So rev-vdW-DF2 missed our pass mark (0.2 eV and 25%, with differences under 50% off and 85% right in sign). RPBE met it. Trends between faces are barely tested. No measured case had a halogen, a precursor or a large ligand, or was on Mo or a silicide.", "A random 162 steps were searched again on PET-MAD alone, about three times as hard and from another seed. In rev-vdW-DF2 its top was over 0.1 eV lower (about 14% of a typical barrier) in 24, and that much higher in 11. Only 10 of the lower ones were converged saddles that lead to the products, and those were at most 0.5 eV lower.", "As a test of the program alone, VASP made r²SCAN+rVV10 single points on the same structures for 1099 steps of smaller fragments without spin. Its barriers differed from our DFT code's by a mean 0.004 eV (0.6% of their mean size), and by at most 0.03."], "outcome": "The top is a saddle that was converged on DFT's forces, with a negative curvature along its mode. DFT relaxations from its two sides gave the structures before and after it. Those could stop at 0.05 eV/Å, so either may be a shelf and no true minimum.", "top_above_the_reactants_eV": {"rev-vdW-DF2": 0.49, "r²SCAN+rVV10": 0.52, "optB88-vdW": 0.52, "RPBE": 0.59, "range": "0.10 eV, 19% of their mean size (0.03 eV without RPBE)"}, "top_above_the_free_molecule_eV": {"rev-vdW-DF2": -2.31, "r²SCAN+rVV10": -2.64, "optB88-vdW": -2.22, "RPBE": 0.06, "range": "2.70 eV, 149% of their mean size (0.42 eV without RPBE)", "signs": "differ, but only by RPBE's"}, "reaction_energy_eV": {"rev-vdW-DF2": -0.22, "r²SCAN+rVV10": -0.3, "optB88-vdW": -0.2, "RPBE": -0.13, "range": "0.17 eV, 80% of their mean size (0.10 eV without RPBE)", "signs": "agree"}, "rates": {"about": "By transition-state theory, at kT/h over the highest in free energy of the top and the two sides, with no tunnelling, diffusion or count of equivalent paths. Where two fragments meet, a constant is per site, and is to be multiplied by both coverages. The adsorbate's atoms vibrate harmonically on a rigid slab, with imaginary modes and those under 50 cm⁻¹ raised to that, which understates the entropy of what is loosely bound.", "°C": [200, 300, 400], "forward": {"rev-vdW-DF2_zero_point_change_to_the_top_eV": -0.17, "rev-vdW-DF2_prefactor_over_the_top_at_300_°C_per_s": "1.8e+13", "log10_rate_constant_per_s": {"rev-vdW-DF2": [9.8, 10.5, 11.0], "r²SCAN+rVV10": [9.4, 10.2, 10.7], "optB88-vdW": [9.5, 10.2, 10.7], "RPBE": [8.7, 9.6, 10.2], "range": [1.1, 0.9, 0.8], "range_without_RPBE": [0.4, 0.3, 0.3]}}, "backward": {"rev-vdW-DF2_zero_point_change_to_the_top_eV": -0.06, "rev-vdW-DF2_prefactor_over_the_top_at_300_°C_per_s": "1.4e+13", "log10_rate_constant_per_s": {"rev-vdW-DF2": [6.2, 7.4, 8.3], "r²SCAN+rVV10": [5.0, 6.5, 7.5], "optB88-vdW": [6.0, 7.3, 8.2], "RPBE": [6.1, 7.4, 8.3], "range": [1.2, 0.9, 0.8], "range_without_RPBE": [1.2, 0.9, 0.8]}}, "from_the_gas": {"about": "Of an ideal gas that is trapped at every collision, and then either leaves or takes this step, on 15 sites a nm².", "collisions_per_site_and_s_at_10_Pa": [6800.0, 6200.0, 5700.0], "log10_chance_per_collision": {"rev-vdW-DF2": [0.0, 0.0, 0.0], "r²SCAN+rVV10": [0.0, 0.0, 0.0], "optB88-vdW": [0.0, 0.0, 0.0], "RPBE": [-6.2, -6.2, -6.2], "range": [6.2, 6.2, 6.2], "range_without_RPBE": [0.0, 0.0, 0.0]}}}, "in_rev-vdW-DF2": {"apart": {"iPr-dad*": "N to 1 Si; C to 1 Co and 1 Si; C to 1 Co; N to 1 Co and 1 Si", "CH3CH(CH3)NCHCNCH(CH3)CH3*": "N to 1 Si; C to 1 Co (×2); N to 1 Co and 1 Si", "H*": "H to 1 Co and 1 Si"}, "along_the_path": {"before": {"eV_against_the_top_on_the_structures_mesh": -0.48, "parting_C12–H13_Å": 1.11, "bonded": "N to 1 Si; C to 1 Co and 1 Si; C to 1 Co; N to 1 Co and 1 Si"}, "top": {"eV_against_the_top_on_the_structures_mesh": 0.0, "parting_C12–H13_Å": 1.48, "bonded": "N to 1 Si; C to 1 Co (×2); H to 1 Co; N to 1 Co and 1 Si"}, "after": {"eV_against_the_top_on_the_structures_mesh": -0.83, "parting_C12–H13_Å": 3.05, "bonded": "N to 1 Si; C to 1 Co (×2); H to 1 Co; N to 1 Co and 1 Si"}}, "at_the_top": {"bonds_to_the_slab_Å": {"N11–Si(s)": [1.79], "C12–Co(s)": [2.0], "H13–Co(s)": [1.75], "C14–Co(s)": [2.12], "N16–Si(s)": [1.85], "N16–Co(s)": [2.03]}, "own_bonds_Å": {"C1–C5": 1.53, "C5–C7": 1.53, "C5–N11": 1.47, "N11–C12": 1.36, "C12–C14": 1.46, "C14–N16": 1.38, "N16–C17": 1.49, "C17–C19": 1.52, "C17–C23": 1.53}, "bader_charge_e": -1.45, "bader_charges_e": {"C1": 0.02, "C5": 0.35, "C7": 0.01, "N11": -1.41, "C12": 0.28, "C14": 0.3, "N16": -1.37, "C17": 0.31, "C19": 0.02, "C23": 0.02}, "work_function_eV": {"clean": 4.79, "with_it": 3.94}, "d_band_centre_of_the_bonded_atoms_when_clean_eV": -1.15, "largest_move_of_a_slab_atom_Å": 0.23, "wavenumbers_cm-1": "998i 38 46 63 76 97 103 148 191 204 222 236 237 254 265 317 337 374 401 420 463 481 555 571 601 677 753 839 845 888 897 901 907 925 929 953 986 1065 1101 1110 1118 1135 1150 1156 1195 1285 1292 1296 1317 1344 1345 1353 1364 1366 1373 1422 1424 1427 1430 1440 1443 1445 1450 2847 2909 2914 2921 2933 2937 2983 2989 2999 3002 3010 3013 3014 3017 3059", "structure_Å": "C1 0.00 0.00 3.46; H2 0.24 0.19 4.51; H3 -0.26 -1.06 3.33; H4 0.90 0.20 2.85; C5 -1.15 0.90 2.99; H6 -2.04 0.69 3.60; C7 -0.80 2.38 3.11; H8 -0.62 2.65 4.16; H9 0.11 2.62 2.53; H10 -1.62 3.01 2.73; N11 -1.48 0.58 1.59; C12 -2.41 -0.33 1.19; H13 -1.98 -1.75 1.25; C14 -3.74 -0.33 1.80; H15 -3.93 0.21 2.73; N16 -4.58 -1.36 1.46; C17 -5.54 -1.93 2.45; H18 -6.33 -2.41 1.83; C19 -6.20 -0.87 3.32; H20 -5.51 -0.46 4.07; H21 -7.05 -1.33 3.86; H22 -6.60 -0.04 2.71; C23 -4.82 -3.00 3.26; H24 -5.52 -3.46 3.97; H25 -3.98 -2.56 3.83; H26 -4.42 -3.79 2.61; Si(s) -0.69 1.07 0.06; Co(s) -2.42 -0.55 -0.79; Co(s) -1.77 -2.95 0.01; Co(s) -4.89 0.10 0.07; Si(s) -3.96 -2.25 -0.04"}}, "notes": ["Whatever has over nine atoms other than H is in a wider cell than the rest. Each energy is taken against its own cell's clean slab.", "No barrier was sought between the gas and its adsorbed state."], "doubts": ["Some of these results are doubtful; see the notes after them."], "notes_on_the_results": {"doubts": ["iPr-dad* has a moment, but r²SCAN+rVV10 would make the whole slab a magnet. So that method ran without spin, and its energy includes rev-vdW-DF2's change with spin, of -0.00 eV."]}, "run_times": ["a search for a fragment's poses with the learned potential PET-MAD (154 atoms): 1,408 s on 16 vCPUs (AMD EPYC).", "a search for a step's saddles with the learned potential PET-MAD (154 atoms): 2,396 s on 16 vCPUs (AMD EPYC).", "rev-vdW-DF2 search for a saddle and its ends in our DFT code, with the learned potential PET-MAD choosing the steps (154 atoms): 1,095 s on 16 vCPUs (AMD EPYC).", "rev-vdW-DF2 relaxation of a slab in our DFT code (128 atoms): 64 s on 16 vCPUs (AMD EPYC).", "rev-vdW-DF2 single point on a slab in our DFT code, with a search for lower electronic states, 3 runs (128 to 154 atoms): 55 to 2,719 s each on 16 vCPUs (AMD EPYC, Intel Xeon).", "r²SCAN+rVV10 single point on a slab in our DFT code, with a search for lower electronic states, 2 runs (128 to 154 atoms): 196 to 222 s each on 16 vCPUs (AMD EPYC).", "optB88-vdW single point on a slab in our DFT code, with a search for lower electronic states, 2 runs (128 to 154 atoms): 63 to 83 s each on 16 vCPUs (AMD EPYC, Intel Xeon).", "RPBE single point on a slab in our DFT code, with a search for lower electronic states, 2 runs (128 to 154 atoms): 43 to 44 s each on 16 vCPUs (AMD EPYC).", "searches for saddles and their ends with a learned potential, and not DFT (154 atoms): 27 s on one shared H100.", "rev-vdW-DF2 force constants of an adsorbate by finite differences in our DFT code, 5 runs (154 atoms): 776 to 2,293 s each on 16 vCPUs (AMD EPYC, Intel Xeon)."]}